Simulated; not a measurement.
{"step": "Al(C2H5)2F* → Al(C2H5)2* + F*", "face": "RuAl(100)", "about": "Part of a network of reactions for the thermal atomic layer deposition of RuAl on itself. The slab was cut from the crystal at rev-vdW-DF2's lattice (a = 2.993 Å), and is 8.8 Å thick, with its lowest 57% of atoms held and Al outermost. In rev-vdW-DF2 it had the lowest surface energy of 8 endings of 5 low-index faces that aren't polar, each in its smallest cell, at chemical potentials midway between those of the film's equilibria with its two neighbouring solids. In rev-vdW-DF2's tests of this slab with Cl, CO and an adatom, a finer k-mesh than the energies' moved an energy of adsorption by up to 0.02 eV (0.9%), a wider cell (where the site was the same) by 0.02 eV (0.9%), and more held layers by 0.02 eV (1.2%), where the percentages are of those energies' mean size.", "method": "Plane-wave PAW DFT in our DFT code. rev-vdW-DF2 made the structures and vibrations, from starts that learned potentials proposed, and r²SCAN+rVV10, optB88-vdW and RPBE are single points on those structures. optB88-vdW is close kin to rev-vdW-DF2, so their agreement shows little, and RPBE has no dispersion, so it binds large fragments too weakly. A star marks what is adsorbed. Each fragment is alone in its cell on a clean face, where a film that grows is crowded and rough. Energies are electronic, with no zero-point energy unless they say so. The slab is Al48Ru36, with its lowest 48 atoms held, in a cell of 1.07 nm² by 27.5 Å, with a dipole correction. Its k-mesh is 2×2 shifted for structures and 3×3 for energies, which are extrapolated from a Gaussian smearing of 0.2 eV. Each energy had a search for lower electronic states. rev-vdW-DF2's also tested for a magnet, and the other methods have spin only where it found one. Wavenumbers are with the slab held still, so by the reduced mass the stretch of a bond to one of its atoms is too low, by up to about half where that atom is much the lighter. Reactants and products are each at their lowest found, and apart, from runs that aren't among those timed here. Free molecules and solids were relaxed in rev-vdW-DF2 too, in cells and meshes of their own, and each method has one cutoff for them and the slab. Atoms count as bonded within 1.22 times the sum of their covalent radii plus 0.1 Å, and hollows of different stacking aren't told apart.", "search": "The learned potential PET-MAD began 18 scans and 40 guesses with the bonds half made, and refined the lowest, which it also tried at 24 other places. Another learned potential climbed from 32 copies of the lowest tops. DFT tried 3 of the lowest paths, and a lower one may exist. Moves between sites and conformers are taken to be faster than the step. One calculator jumped between all these structures, which is the likely cause of any warning on its trajectory's energy.", "known_errors": ["Against 15 barriers of small molecules on Ru, Rh, Ir and NiAl, derived from measurements (three are those of functionals that match molecular beams, one of them RPBE), the mean absolute error was 0.41 eV (46% of the mean size) in rev-vdW-DF2, 0.50 (55%) in r²SCAN+rVV10, 0.35 (39%) in optB88-vdW and 0.16 (18%) in RPBE. On average rev-vdW-DF2 put the 7 from the gas 0.56 eV (77%) too low, the 5 splittings on the surface 0.29 eV (31%) too low and the 3 recombinations 0.28 eV (22%) too high. In rev-vdW-DF2, 29 differences between them of over 0.2 eV (0.87 on average) were 58% off, and 86% had the right sign. So rev-vdW-DF2 missed our pass mark (0.2 eV and 25%, with differences under 50% off and 85% right in sign). RPBE met it. Trends between faces are barely tested. No measured case had a halogen, a precursor or a large ligand, or was on Mo or a silicide.", "In all 26 whole reactions that were checked against tabulated enthalpies (of metal halides, carbonyls and RuO₄), all four methods put the way from the gaseous precursor to the film too far uphill, by a mean 1.6 to 1.9 eV a molecule (47% to 57% of the mean size). Their spread doesn't show this error, and how it's shared among the steps is unknown.", "A random 162 steps were searched again on PET-MAD alone, about three times as hard and from another seed. In rev-vdW-DF2 its top was over 0.1 eV lower (about 14% of a typical barrier) in 24, and that much higher in 11. Only 10 of the lower ones were converged saddles that lead to the products, and those were at most 0.5 eV lower.", "As a test of the program alone, VASP made r²SCAN+rVV10 single points on the same structures for 1099 steps of smaller fragments without spin. Its barriers differed from our DFT code's by a mean 0.004 eV (0.6% of their mean size), and by at most 0.03."], "outcome": "The top is a saddle that was converged on DFT's forces, with a negative curvature along its mode. DFT relaxations from its two sides gave the structures before and after it. Those could stop at 0.05 eV/Å, so either may be a shelf and no true minimum.", "top_above_the_reactants_eV": {"rev-vdW-DF2": 1.0, "r²SCAN+rVV10": 1.2, "optB88-vdW": 0.98, "RPBE": 0.89, "range": "0.31 eV, 30% of their mean size (0.22 eV without RPBE)"}, "top_above_the_free_molecule_eV": {"rev-vdW-DF2": -1.08, "r²SCAN+rVV10": -1.16, "optB88-vdW": -1.15, "RPBE": -0.12, "range": "1.04 eV, 119% of their mean size (0.08 eV without RPBE)", "signs": "agree"}, "reaction_energy_eV": {"rev-vdW-DF2": 0.79, "r²SCAN+rVV10": 1.0, "optB88-vdW": 0.78, "RPBE": 0.61, "range": "0.39 eV, 49% of their mean size (0.22 eV without RPBE)", "signs": "agree"}, "rates": {"about": "By transition-state theory, at kT/h over the highest in free energy of the top and the two sides, with no tunnelling, diffusion or count of equivalent paths. Where two fragments meet, a constant is per site, and is to be multiplied by both coverages. The adsorbate's atoms vibrate harmonically on a rigid slab, with imaginary modes and those under 50 cm⁻¹ raised to that, which understates the entropy of what is loosely bound.", "°C": [200, 300, 400], "forward": {"rev-vdW-DF2_zero_point_change_to_the_top_eV": -0.04, "rev-vdW-DF2_prefactor_over_the_top_at_300_°C_per_s": "2.2e+13", "log10_rate_constant_per_s": {"rev-vdW-DF2": [3.0, 4.9, 6.2], "r²SCAN+rVV10": [0.9, 3.1, 4.7], "optB88-vdW": [3.3, 5.1, 6.3], "RPBE": [4.2, 5.8, 7.0], "range": [3.3, 2.7, 2.3], "range_without_RPBE": [2.4, 2.0, 1.6]}}, "backward": {"rev-vdW-DF2_zero_point_change_to_the_top_eV": -0.01, "rev-vdW-DF2_prefactor_over_the_top_at_300_°C_per_s": "3.5e+12", "log10_rate_constant_per_s": {"rev-vdW-DF2": [10.5, 10.8, 11.1], "r²SCAN+rVV10": [10.5, 10.9, 11.1], "optB88-vdW": [10.6, 10.9, 11.2], "RPBE": [9.6, 10.1, 10.5], "range": [1.0, 0.8, 0.7], "range_without_RPBE": [0.1, 0.1, 0.1]}}, "from_the_gas": {"about": "Of an ideal gas that is trapped at every collision, and then either leaves or takes this step, on 15 sites a nm².", "collisions_per_site_and_s_at_10_Pa": [7900.0, 7200.0, 6600.0], "log10_chance_per_collision": {"rev-vdW-DF2": [0.0, 0.0, 0.0], "r²SCAN+rVV10": [0.0, 0.0, 0.0], "optB88-vdW": [0.0, 0.0, 0.0], "RPBE": [-4.6, -4.7, -4.8], "range": [4.6, 4.7, 4.8], "range_without_RPBE": [0.0, 0.0, 0.0]}}}, "in_rev-vdW-DF2": {"apart": {"Al(C2H5)2F*": "Al to 4 Al and 1 Ru; C to 1 Al; F to 1 Al", "Al(C2H5)2*": "Al to 4 Al and 1 Ru; C to 1 Al", "F*": "F to 1 Al"}, "along_the_path": {"before": {"eV_against_the_top_on_the_structures_mesh": -1.0, "parting_Al1–F16_Å": 1.87, "bonded": "Al to 4 Al and 1 Ru; C to 1 Al; F to 1 Al"}, "top": {"eV_against_the_top_on_the_structures_mesh": 0.0, "parting_Al1–F16_Å": 3.26, "bonded": "Al to 4 Al and 1 Ru; C to 1 Al; F to 2 Al"}, "after": {"eV_against_the_top_on_the_structures_mesh": -0.01, "parting_Al1–F16_Å": 3.46, "bonded": "Al to 4 Al and 1 Ru; C to 1 Al; F to 2 Al"}}, "at_the_top": {"bonds_to_the_slab_Å": {"Al1–Ru(s)": [2.48], "Al1–Al(s)": [2.61, 2.8, 2.87, 2.98], "C2–Al(s)": [2.41], "F16–Al(s)": [1.86, 2.17]}, "own_bonds_Å": {"Al1–C2": 2.09, "C2–C5": 1.54, "Al1–C9": 1.99, "C9–C12": 1.54}, "bader_charge_e": -0.56, "bader_charges_e": {"Al1": 1.97, "C2": -0.78, "C5": 0.02, "C9": -0.65, "C12": 0.03, "F16": -0.95}, "work_function_eV": {"clean": 3.36, "with_it": 3.49}, "d_band_centre_of_the_bonded_atoms_when_clean_eV": -1.24, "largest_move_of_a_slab_atom_Å": 0.51, "wavenumbers_cm-1": "88i 41 51 58 67 118 130 135 159 161 169 214 230 280 305 374 458 500 584 608 872 891 928 936 966 970 1166 1169 1199 1204 1357 1362 1371 1388 1435 1438 1446 1453 2850 2879 2895 2913 2915 2932 2967 2969 2979 2984", "structure_Å": "Al1 0.00 0.00 1.71; C2 0.45 -1.85 2.56; H3 1.23 -1.41 3.22; H4 0.99 -2.74 2.17; C5 -0.75 -2.35 3.38; H6 -1.29 -1.52 3.87; H7 -1.48 -2.87 2.74; H8 -0.45 -3.05 4.18; C9 -0.16 1.27 3.24; H10 -0.76 0.81 4.04; H11 -0.75 2.16 2.92; C12 1.20 1.72 3.79; H13 1.81 0.87 4.14; H14 1.09 2.42 4.64; H15 1.80 2.24 3.02; F16 3.25 -0.08 1.61; Ru(s) 0.05 0.21 -0.75; Al(s) -0.43 2.44 0.06; Al(s) 2.33 0.61 0.15; Al(s) -2.23 -0.22 0.04; Al(s) 0.49 -2.03 0.16; Al(s) 4.48 -0.98 0.06"}}, "notes": ["No barrier was sought between the gas and its adsorbed state."], "run_times": ["a search for a fragment's poses with the learned potential PET-MAD (100 atoms): 704 s on 16 vCPUs (Intel Xeon).", "a search for a step's saddles with the learned potential PET-MAD (100 atoms): 1,510 s on 16 vCPUs (AMD EPYC).", "rev-vdW-DF2 search for a saddle and its ends in our DFT code, with the learned potential PET-MAD choosing the steps, 2 runs (100 atoms): 837 to 2,341 s each on 16 vCPUs (Intel Xeon).", "rev-vdW-DF2 relaxation of a slab in our DFT code (84 atoms): 28 s on 16 vCPUs (AMD EPYC).", "rev-vdW-DF2 single point on a slab in our DFT code, with a search for lower electronic states, 3 runs (84 to 100 atoms): 16 to 228 s each on 16 vCPUs (AMD EPYC).", "r²SCAN+rVV10 single point on a slab in our DFT code, with a search for lower electronic states, 2 runs (84 to 100 atoms): 105 to 213 s each on 16 vCPUs (AMD EPYC, Intel Xeon).", "optB88-vdW single point on a slab in our DFT code, with a search for lower electronic states, 2 runs (84 to 100 atoms): 30 to 102 s each on 16 vCPUs (AMD EPYC).", "RPBE single point on a slab in our DFT code, with a search for lower electronic states, 2 runs (84 to 100 atoms): 25 to 37 s each on 16 vCPUs (AMD EPYC).", "searches for saddles and their ends with a learned potential, and not DFT (100 atoms): 26 s on one shared H100.", "rev-vdW-DF2 force constants of an adsorbate by finite differences in our DFT code, 3 runs (100 atoms): 381 to 1,584 s each on 16 vCPUs (AMD EPYC, Intel Xeon)."]}